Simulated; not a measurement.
{"formula": "Ca2SiO4", "space_group": "I4/mmm", "property": "point defect", "of": {"defect": "La on Ca's site"}, "method": {"name": "HSE06 supercell at one k-point, with the atoms held where r²SCAN left them after a search in PBEsol, and corrected for its size", "program": "VASP 6.6.1, with our DFT code for the band gap and the permittivities, and pydefect 0.10.1 for the correction"}, "notes": ["Charges from +1 to −1 were calculated, in a supercell of 63 atoms whose images lie 9.5 Å apart. There, at one mean-value k-point, away from Γ, VASP relaxed ten defect structures with PBEsol, and then, with r²SCAN, the best at each charge that the defect held. A relaxation stops, often at its first step in the second functional, once it is predicted to gain under 4 meV more in the first or 8 meV in the second, and that gain is counted. One that runs out of steps may have up to 50 meV left. The size correction (after Kumagai and Oba) uses a static permittivity of 11.7 to 16.3 by axis.", "VASP then ran HSE06 on four of the defect's structures and on the perfect cell, with the atoms held. Those are the states that were stable in r²SCAN or might become so, with any other spin that lay lowest in PBEsol but that neither of the two could hold, and the hybrid hasn't tested any other charge. The valence-band top is the perfect cell's highest level, moved by r²SCAN's step from its k-point to the true top, and the gap of 6.1 eV is HSE06's by our DFT code.", "Where La has a partly filled d or f shell, its levels are less sure, since its structures and spins come from semilocal functionals, and a hybrid too can misplace such a shell.", "Only the nearest neighbours are listed, so longer bonds may be left out.", "The remaining notes are on the crystal's structure and ground state.", "The gap in r²SCAN is typically 20 to 30% too narrow, by our tests."], "caution": "Some of these results are doubtful; see the notes after them.", "values": {"host_band_gap_eV": 6.13, "stable_charges": null, "transition_levels": [{"charges": "+1/0", "above_valence_band_eV": null, "below_conduction_band_eV": null}, {"charges": "0/-1", "above_valence_band_eV": null, "below_conduction_band_eV": null}]}, "structure": {"cell": {"a": 3.567, "c": 11.637}, "sites": [["Ca", "4e", 0, 0, 0.3538], ["Si", "2a", 0, 0, 0], ["O", "4c", 0, 0.5, 0], ["O", "4e", 0, 0, 0.1553]], "relaxed_in": "r²SCAN", "starting_structure": "a calculated one from the Materials Project"}, "ground_state": {"method": "r²SCAN", "program": "our DFT code", "energy_above_hull_meV_per_atom": 153, "magnetic_order": "none"}, "notes_on_the_results": {"notes": ["The study in r²SCAN has these doubts. At a charge of 0 the electron settles on La, whose empty 4f levels r²SCAN puts too low, so that charge's energy and levels aren't settled. The hybrid ran only on its structures, so a level beside a charge of 0 isn't settled here either.", "As the Fermi level rises through the gap, the defect's charge seems to go from +1 to 0, then −1. (+1/0) isn't settled: at a charge of 0, the study in r²SCAN, with self-interaction taken out, traps its electron, and the hybrid binds it less than that study does, and by under 0.6 eV if at all, on a structure from that study. Whatever that state's energy, the charges +1 and −1 cross 5.86 eV above the valence-band top and 0.27 eV below the conduction-band bottom, so the donor level is at least that deep. (0/−1) isn't settled: at a charge of 0, the study in r²SCAN, with self-interaction taken out, traps its electron, and the hybrid binds it less than that study does, and by under 0.6 eV if at all, on a structure from that study. The charge of −1 may not be stable at all, since the state at a charge of 0 may lie lower.", "Counting from the valence-band top, the study from r²SCAN's energies, in the same gap, has (+1/0) at 5.18 eV. That study's energy at a charge of 0 isn't plain r²SCAN's, whose self-interaction tends to spread a carrier. The trapped electron's energy is taken from its orbital, as calculated in the same structure without that carrier. Not all of that study's levels are settled.", "At a charge of +1, it has 9 O at 2.32 to 2.52 Å, where Ca had 9 O at 2.31 to 2.52 Å. At a charge of −1, it has 9 O at 2.24 to 2.64 Å, where Ca had 9 O at 2.31 to 2.52 Å.", "With self-interaction taken out, the study in r²SCAN traps an electron 0.95 eV from the conduction-band bottom, at a charge of 0. Methods can differ by half an eV or more on such a carrier, even on one structure.", "These further numbers aren't settled. A state at a charge of 0 isn't counted, since a carrier is bound less than in r²SCAN with its self-interaction taken out. If it is counted, then by HSE06's own states, at +1, 0 and −1, (+1/0) lies 0.45 eV below the conduction-band bottom, and (0/−1) lies 0.09 eV below the conduction-band bottom.", "No starting structure put a second electron into the first one's distortion, so a state with two may lie lower than any here, which would deepen its level or add one.", "HSE06 often makes so wide a gap too narrow, by a few tenths of an eV or, in the widest, by over 2 eV, so levels may lie further from one edge or both than is given, and one just inside the true gap may be missed.", "The remaining notes are on the crystal's structure and ground state.", "The crystal lies 153 meV per atom above another structure of this formula, a measured one (COD 9014595) in space group Pnma."], "on_the_method": {"known_error": "Twenty donors' levels were 0.13 eV from measured ones on average, but the eight deeper than 0.1 eV were 0.3 off and the worst 1.2."}}, "run_times": {"this_property": ["Our DFT code, r²SCAN single point (7 atoms, 147 k-points): 5 s on 4 vCPUs (AMD EPYC).", "Our DFT code, HSE06 single point with band energies (7 atoms, 64 k-points, bands at 2 k-points): 86 s on 16 vCPUs (AMD EPYC).", "Our DFT code, r²SCAN single point with band energies (7 atoms, 243 k-points, bands at 4 k-points): 5 s on 4 vCPUs (AMD EPYC).", "Our DFT code, r²SCAN DFPT Γ-point phonons, permittivity and Born charges with their ground state (7 atoms, 147 k-points, further k-points of its own for the field's response): 17 s on 4 vCPUs (AMD EPYC).", "pydefect, finite-size charge corrections, 18 runs: 2 to 3 s each on 4 vCPUs, summing to 38 s.", "Its runs, timed or not, include those on the perfect crystal, and the semilocal search for the defect's structures."]}}